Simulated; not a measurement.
{"formula": "Sb4Se3S3", "space_group": "Pmc2_1", "property": "infrared spectrum", "method": {"name": "r²SCAN+rVV10, from the harmonic vibrations at Γ and the Born charges, with the response to a field in r²SCAN", "program": "dft", "known_error": "In our tests of r²SCAN on 200 measured infrared and Raman lines of 41 crystals, half of the frequencies were within 1.6% and nine in ten within 7%, soft ones worst, but no intensity was compared with a measurement."}, "notes": ["By symmetry, the optical modes are 10A2, seen in Raman spectra alone; and 19A1 + 9B1 + 19B2, seen in both Raman and infrared spectra.", "Only a few kinds of bond are examined in naming a mode's motion, so it may also stretch others.", "The lines are at their harmonic, transverse frequencies. Stability away from Γ wasn't calculated. Intensities are areas, averaged over directions and for a mole of the formula as it's written. A relative one has the largest as 100, and is null where symmetry forbids the line. Brackets give the direction of the field that is absorbed. Only the main shares of the kinetic energy are given.", "The values leave out spin–orbit coupling.", "The remaining notes are on the crystal's structure and ground state.", "Without spin–orbit coupling, a narrow gap in r²SCAN+rVV10 of a compound of Sb, Te, Hg or Tl can be too wide as well as too narrow."], "values": {"infrared_active_lines": 47, "strongest_line_cm-1": 85, "its_intensity_km_per_mol": 1937, "total_intensity_km_per_mol": 7415, "highest_polar_longitudinal_frequency_cm-1": 312, "lines": [{"frequency_cm-1": 21, "symmetry": "A2", "relative_intensity": null, "raman_active": true, "kinetic_energy": "Sb 72%, Se 21%"}, {"frequency_cm-1": 31, "symmetry": "A1 (∥ c)", "relative_intensity": 0, "raman_active": true, "kinetic_energy": "Sb 68%, Se 25%"}, {"frequency_cm-1": 38, "symmetry": "B1 (∥ a)", "relative_intensity": 11, "raman_active": true, "kinetic_energy": "Sb 94%"}, {"frequency_cm-1": 41, "symmetry": "A2", "relative_intensity": null, "raman_active": true, "kinetic_energy": "Sb 91%"}, {"frequency_cm-1": 42, "symmetry": "B2 (∥ b)", "relative_intensity": 13, "raman_active": true, "kinetic_energy": "Sb 57%, Se 38%"}, {"frequency_cm-1": 44, "symmetry": "B2 (∥ b)", "relative_intensity": 0, "raman_active": true, "kinetic_energy": "Sb 79%"}, {"frequency_cm-1": 44, "symmetry": "A1 (∥ c)", "relative_intensity": 0, "raman_active": true, "kinetic_energy": "Sb 74%, Se 17%"}, {"frequency_cm-1": 53, "symmetry": "B1 (∥ a)", "relative_intensity": 13, "raman_active": true, "kinetic_energy": "Sb 90%"}, {"frequency_cm-1": 55, "symmetry": "A2", "relative_intensity": null, "raman_active": true, "kinetic_energy": "Sb 90%"}, {"frequency_cm-1": 61, "symmetry": "B2 (∥ b)", "relative_intensity": 8, "raman_active": true, "kinetic_energy": "Sb 70%, Se 16%"}, {"frequency_cm-1": 61, "symmetry": "A2", "relative_intensity": null, "raman_active": true, "kinetic_energy": "Sb 89%"}, {"frequency_cm-1": 61, "symmetry": "A1 (∥ c)", "relative_intensity": 0, "raman_active": true, "kinetic_energy": "Sb 54%, Se 32%"}, {"frequency_cm-1": 61, "symmetry": "B1 (∥ a)", "relative_intensity": 0, "raman_active": true, "kinetic_energy": "Sb 89%"}, {"frequency_cm-1": 65, "symmetry": "A1 (∥ c)", "relative_intensity": 0, "raman_active": true, "kinetic_energy": "Sb 70%, Se 22%"}, {"frequency_cm-1": 68, "symmetry": "B2 (∥ b)", "relative_intensity": 46, "raman_active": true, "kinetic_energy": "Sb 57%, Se 23%, S 20%"}, {"frequency_cm-1": 69, "symmetry": "A1 (∥ c)", "relative_intensity": 0, "raman_active": true, "kinetic_energy": "Sb 74%, Se 15%"}, {"frequency_cm-1": 82, "symmetry": "B2 (∥ b)", "relative_intensity": 0, "raman_active": true, "kinetic_energy": "Sb 70%, Se 21%"}, {"frequency_cm-1": 85, "symmetry": "B1 (∥ a)", "relative_intensity": 100, "raman_active": true, "kinetic_energy": "Se 57%, Sb 38%", "motion": "stretches Sb–Se"}, {"frequency_cm-1": 91, "symmetry": "A2", "relative_intensity": null, "raman_active": true, "kinetic_energy": "Se 67%, Sb 28%", "motion": "stretches Sb–Se"}, {"frequency_cm-1": 92, "symmetry": "A1 (∥ c)", "relative_intensity": 0, "raman_active": true, "kinetic_energy": "Sb 63%, Se 29%"}, {"frequency_cm-1": 97, "symmetry": "B2 (∥ b)", "relative_intensity": 0, "raman_active": true, "kinetic_energy": "Sb 60%, Se 34%"}, {"frequency_cm-1": 111, "symmetry": "B2 (∥ b)", "relative_intensity": 21, "raman_active": true, "kinetic_energy": "Sb 67%, S 20%"}, {"frequency_cm-1": 112, "symmetry": "A1 (∥ c)", "relative_intensity": 0, "raman_active": true, "kinetic_energy": "Sb 75%, Se 16%"}, {"frequency_cm-1": 115, "symmetry": "B2 (∥ b)", "relative_intensity": 9, "raman_active": true, "kinetic_energy": "Se 56%, Sb 28%, S 16%"}, {"frequency_cm-1": 116, "symmetry": "B1 (∥ a)", "relative_intensity": 0, "raman_active": true, "kinetic_energy": "Se 98%", "motion": "stretches Sb–Se"}, {"frequency_cm-1": 117, "symmetry": "A1 (∥ c)", "relative_intensity": 0, "raman_active": true, "kinetic_energy": "Se 82%", "motion": "stretches Sb–Se"}, {"frequency_cm-1": 118, "symmetry": "A2", "relative_intensity": null, "raman_active": true, "kinetic_energy": "Se 98%", "motion": "stretches Sb–Se"}, {"frequency_cm-1": 119, "symmetry": "B2 (∥ b)", "relative_intensity": 10, "raman_active": true, "kinetic_energy": "Se 40%, Sb 35%, S 25%"}, {"frequency_cm-1": 123, "symmetry": "A1 (∥ c)", "relative_intensity": 0, "raman_active": true, "kinetic_energy": "S 48%, Sb 39%"}, {"frequency_cm-1": 132, "symmetry": "A2", "relative_intensity": null, "raman_active": true, "kinetic_energy": "Se 92%", "motion": "stretches Sb–Se"}, {"frequency_cm-1": 132, "symmetry": "B1 (∥ a)", "relative_intensity": 3, "raman_active": true, "kinetic_energy": "Se 92%", "motion": "stretches Sb–Se"}, {"frequency_cm-1": 148, "symmetry": "B2 (∥ b)", "relative_intensity": 0, "raman_active": true, "kinetic_energy": "Se 64%, Sb 19%, S 17%", "motion": "stretches Sb–Se"}, {"frequency_cm-1": 148, "symmetry": "A1 (∥ c)", "relative_intensity": 1, "raman_active": true, "kinetic_energy": "Se 66%, S 18%, Sb 16%", "motion": "stretches Sb–Se"}, {"frequency_cm-1": 161, "symmetry": "A1 (∥ c)", "relative_intensity": 0, "raman_active": true, "kinetic_energy": "S 77%"}, {"frequency_cm-1": 163, "symmetry": "B2 (∥ b)", "relative_intensity": 0, "raman_active": true, "kinetic_energy": "S 79%"}, {"frequency_cm-1": 179, "symmetry": "A1 (∥ c)", "relative_intensity": 0, "raman_active": true, "kinetic_energy": "Se 69%, S 16%", "motion": "stretches Sb–Se"}, {"frequency_cm-1": 182, "symmetry": "B1 (∥ a)", "relative_intensity": 36, "raman_active": true, "kinetic_energy": "S 85%", "motion": "stretches Sb–S"}, {"frequency_cm-1": 183, "symmetry": "A2", "relative_intensity": null, "raman_active": true, "kinetic_energy": "S 88%", "motion": "stretches Sb–S"}, {"frequency_cm-1": 183, "symmetry": "B2 (∥ b)", "relative_intensity": 7, "raman_active": true, "kinetic_energy": "Se 68%, S 20%", "motion": "stretches Sb–Se"}, {"frequency_cm-1": 195, "symmetry": "A1 (∥ c)", "relative_intensity": 7, "raman_active": true, "kinetic_energy": "Se 41%, Sb 36%, S 23%", "motion": "stretches Sb–Se"}, {"frequency_cm-1": 196, "symmetry": "B2 (∥ b)", "relative_intensity": 0, "raman_active": true, "kinetic_energy": "Se 44%, Sb 37%, S 18%", "motion": "stretches Sb–Se"}, {"frequency_cm-1": 205, "symmetry": "A2", "relative_intensity": null, "raman_active": true, "kinetic_energy": "S 89%", "motion": "stretches Sb–S"}, {"frequency_cm-1": 206, "symmetry": "B1 (∥ a)", "relative_intensity": 37, "raman_active": true, "kinetic_energy": "S 89%", "motion": "stretches Sb–S"}, {"frequency_cm-1": 207, "symmetry": "A1 (∥ c)", "relative_intensity": 0, "raman_active": true, "kinetic_energy": "Se 63%, Sb 35%", "motion": "stretches Sb–Se"}, {"frequency_cm-1": 213, "symmetry": "B2 (∥ b)", "relative_intensity": 0, "raman_active": true, "kinetic_energy": "Se 60%, Sb 37%", "motion": "stretches Sb–Se"}, {"frequency_cm-1": 215, "symmetry": "A1 (∥ c)", "relative_intensity": 4, "raman_active": true, "kinetic_energy": "Se 53%, Sb 35%", "motion": "stretches Sb–Se"}, {"frequency_cm-1": 215, "symmetry": "B2 (∥ b)", "relative_intensity": 3, "raman_active": true, "kinetic_energy": "Se 57%, Sb 36%", "motion": "stretches Sb–Se"}, {"frequency_cm-1": 218, "symmetry": "B1 (∥ a)", "relative_intensity": 3, "raman_active": true, "kinetic_energy": "S 91%", "motion": "stretches Sb–S"}, {"frequency_cm-1": 220, "symmetry": "A2", "relative_intensity": null, "raman_active": true, "kinetic_energy": "S 91%", "motion": "stretches Sb–S"}, {"frequency_cm-1": 244, "symmetry": "B2 (∥ b)", "relative_intensity": 6, "raman_active": true, "kinetic_energy": "S 83%, Sb 15%", "motion": "stretches Sb–S"}, {"frequency_cm-1": 248, "symmetry": "A1 (∥ c)", "relative_intensity": 1, "raman_active": true, "kinetic_energy": "S 75%, Sb 19%", "motion": "stretches Sb–S"}, {"frequency_cm-1": 265, "symmetry": "B2 (∥ b)", "relative_intensity": 28, "raman_active": true, "kinetic_energy": "S 79%, Sb 15%", "motion": "stretches Sb–S"}, {"frequency_cm-1": 271, "symmetry": "A1 (∥ c)", "relative_intensity": 0, "raman_active": true, "kinetic_energy": "S 84%", "motion": "stretches Sb–S"}, {"frequency_cm-1": 281, "symmetry": "A1 (∥ c)", "relative_intensity": 0, "raman_active": true, "kinetic_energy": "S 81%, Sb 18%", "motion": "stretches Sb–S"}, {"frequency_cm-1": 284, "symmetry": "B2 (∥ b)", "relative_intensity": 1, "raman_active": true, "kinetic_energy": "S 79%, Sb 19%", "motion": "stretches Sb–S"}, {"frequency_cm-1": 300, "symmetry": "A1 (∥ c)", "relative_intensity": 8, "raman_active": true, "kinetic_energy": "S 80%, Sb 19%", "motion": "stretches Sb–S"}, {"frequency_cm-1": 312, "symmetry": "B2 (∥ b)", "relative_intensity": 0, "raman_active": true, "kinetic_energy": "S 81%, Sb 17%", "motion": "stretches Sb–S"}]}, "structure": {"cell": {"a": 3.913, "b": 11.407, "c": 11.611}, "sites": [["Sb", "2a", 0, 0.0885, 0], ["Sb", "2a", 0, 0.2937, 0.3222], ["Sb", "2b", 0.5, 0.2098, 0.6225], ["Sb", "2b", 0.5, 0.4212, 0.9395], ["Se", "2a", 0, 0.049, 0.6869], ["Se", "2a", 0, 0.3815, 0.5285], ["Se", "2b", 0.5, 0.1233, 0.4152], ["S", "2a", 0, 0.3099, 0.8472], ["S", "2b", 0.5, 0.1968, 0.0932], ["S", "2b", 0.5, 0.4454, 0.2651]], "relaxed_in": "r²SCAN+rVV10", "starting_structure": "a calculated one from the Materials Project"}, "ground_state": {"method": "r²SCAN+rVV10", "program": "dft", "energy_above_hull_meV_per_atom": 7, "magnetic_order": "none"}, "notes_on_the_results": {"notes": ["The Born charges, as means over directions and each element's atoms, are 4.70 for Sb, −2.90 for Se and −3.37 for S. A line's dipole needn't follow from the mean Born charges, since their principal values run from 1.82 to 7.06 for Sb, from −4.22 to −1.17 for Se and from −5.31 to −1.16 for S."]}, "run_times": {"this_property": ["r²SCAN+rVV10 finite-difference Γ-point phonons with their ground state, 2 runs (20 atoms): 5.9 min (40 k-points) and 22 min (162 k-points) on 16 vCPUs (AMD EPYC).", "r²SCAN DFPT permittivity and Born charges with their ground state (20 atoms, 40 k-points, 160-point k-mesh for the density and further k-points of its own for the field's response): 30 min on 4 vCPUs (Intel Xeon Platinum 8375C).", "Together these used 9.6 vCPU-hours."]}}